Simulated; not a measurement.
{"material": "amorphous Al₀.₇Zn₀.₃O₁.₃₅ on GaN", "family": "amorphous insulators on GaN and silicon carbide", "design": {"channel": "GaN", "host": "Al", "guest": "Zn", "share": 0.3, "nitrogen": 0}, "what": "one cell of amorphous Al₀.₇Zn₀.₃O₁.₃₅", "formula": "Al38Zn16O73", "method": "Quenched from the melt with the learned potential PET-MAD, which also gave the vibrations, and relaxed with its cell in r²SCAN (our DFT code). The gap with vibrations is from one snapshot, so its difference from the gap at rest is noisy. A gap is at Γ. It passes over one filled level for every 20 anions, and up to as many empty ones that are spread over fewer than ten atoms. Our DFT code is version 0.2.0, and VASP is version 6.6.1, in our patched build r10. PET-MAD gives forces in two ways, as the gradient of its energy and by a quicker direct prediction, which needn't agree with it. This cell was quenched with the gradient, and the glasses in the method's own check against measurements with the direct forces. The optical permittivity is from r²SCAN in VASP.", "check_against_measurements": {"summary": "Barriers for holes were compared with 18 photoemission values from three groups, mostly of simple oxides on GaN. A change of insulator within one group's values was 0.63 eV off, against 1.03 eV for predicting no change, but among the metal oxides alone it was hardly better than predicting no change. Barriers for electrons failed the same check (1.6 eV off, no better than no change), and oxynitrides, the interface's own dipole and the other properties are unchecked.", "properties": {"barrier for holes": {"bar": "missed, with an error in a change of 0.63 eV, where 0.5 was allowed and predicting no change gives 1.03", "least_change_taken_as_resolved": "0.65 eV"}}, "failed": {"barrier for electrons": "an error in a change of 1.63 eV, against a bar of 0.50 and 1.60 for predicting no change"}}, "known_limit": "Against 12 measured cases on GaN and SiC, ten of this method's conduction edges were within about 0.8 eV, as often high as low. MgO's was about 3 eV too low, and that of an oxide of Al and Ti 1.5 eV too high. So a change in the barrier for electrons between insulators was no better than predicting none.", "caveats": ["By our own rule, a cell is partly crystallised if its cations' strongest Bragg peak is over half a perfect crystal's. Glassy ones have 0.15 to 0.4 of it, and some lie between.", "The hybrid's gaps of these glasses can miss those of real films by about 2 eV either way. Silica's is 9.9 eV against a measured 8.9 (Afanas'ev and Stesmans, 2000), and MgO's barriers on GaN are 2.3 eV for holes and 0.1 for electrons, against a measured 1.2 and 2.8 (Supardan and colleagues, 2019)."], "quench_ps": 14.4, "partly_crystallised": false, "density_g_cm3": 3.464, "optical_permittivity_zz": 2.83, "gap_ev": {"r2scan": 3.156, "hse06": 4.345, "dielectric_dependent_pbe0": 6.127, "dielectric_dependent_pbe0_with_vibrations": 5.79}, "cations": {"Al": {"anions_around": 4.316, "median_bond_angstrom": 1.788}, "Zn": {"anions_around": 3.938, "median_bond_angstrom": 1.987}}, "largest_force_left_ev_angstrom": 0.039, "structure_from_learned_potential": {"lattice_angstrom": [[11.571, 0.0, 0.0], [0.0, 11.571, 0.0], [0.0, 0.0, 11.571]], "sites_fractional": [["O", 0.9589, 0.7805, 0.9111], ["Zn", 0.1803, 0.9243, 0.0794], ["O", 0.7797, 0.1279, 0.2816], ["Al", 0.8781, 0.0613, 0.8056], ["O", 0.0174, 0.4141, 0.9029], ["O", 0.3284, 0.0146, 0.5167], ["O", 0.5221, 0.657, 0.9465], ["O", 0.3296, 0.2572, 0.5587], ["Al", 0.9757, 0.1706, 0.6006], ["Al", 0.6681, 0.3422, 0.4962], ["O", 0.1777, 0.4441, 0.7371], ["O", 0.7729, 0.7963, 0.0277], ["O", 0.8947, 0.0096, 0.0986], ["O", 0.6421, 0.6592, 0.1252], ["Zn", 0.4932, 0.0237, 0.0229], ["O", 0.4513, 0.6295, 0.4042], ["Al", 0.2695, 0.1293, 0.977], ["O", 0.777, 0.171, 0.8125], ["Al", 0.1666, 0.7801, 0.5828], ["Al", 0.7981, 0.7955, 0.8625], ["Al", 0.5343, 0.4519, 0.6671], ["Al", 0.2403, 0.1422, 0.5398], ["Zn", 0.374, 0.0723, 0.2184], ["Al", 0.9927, 0.1264, 0.0515], ["Al", 0.6353, 0.4125, 0.1416], ["Al", 0.0344, 0.1259, 0.3397], ["O", 0.8924, 0.627, 0.1559], ["Al", 0.9628, 0.696, 0.7026], ["Zn", 0.8704, 0.3879, 0.9678], ["Al", 0.3436, 0.564, 0.4912], ["O", 0.5403, 0.8714, 0.0865], ["O", 0.1978, 0.2452, 0.8747], ["O", 0.3414, 0.6485, 0.1422], ["O", 0.9582, 0.7381, 0.3389], ["Al", 0.3001, 0.8786, 0.8218], ["O", 0.6272, 0.8133, 0.8459], ["O", 0.0556, 0.4508, 0.4144], ["O", 0.5948, 0.245, 0.4062], ["O", 0.5549, 0.0564, 0.2202], ["Al", 0.5215, 0.6903, 0.8023], ["Zn", 0.3163, 0.3628, 0.6836], ["O", 0.1044, 0.6818, 0.7706], ["O", 0.391, 0.5212, 0.6291], ["O", 0.9184, 0.2908, 0.6715], ["Al", 0.5927, 0.9601, 0.7943], ["Al", 0.9321, 0.3611, 0.4122], ["Al", 0.0992, 0.7258, 0.923], ["Al", 0.7774, 0.6287, 0.0537], ["O", 0.6538, 0.3312, 0.6482], ["Zn", 0.4864, 0.5908, 0.0926], ["O", 0.601, 0.0582, 0.9135], ["O", 0.1332, 0.6154, 0.2764], ["O", 0.9094, 0.0402, 0.6542], ["O", 0.0047, 0.1051, 0.8765], ["O", 0.7766, 0.6385, 0.8954], ["O", 0.4574, 0.3744, 0.7769], ["O", 0.4944, 0.4232, 0.0892], ["O", 0.1244, 0.1442, 0.6455], ["Zn", 0.0565, 0.6227, 0.4354], ["Al", 0.1653, 0.3944, 0.8854], ["O", 0.8644, 0.2259, 0.0371], ["Al", 0.2331, 0.5535, 0.0873], ["Al", 0.9843, 0.8575, 0.4335], ["Zn", 0.7883, 0.7644, 0.3624], ["O", 0.7704, 0.4079, 0.8313], ["O", 0.2469, 0.8704, 0.6725], ["O", 0.0174, 0.7396, 0.5655], ["O", 0.1096, 0.6339, 0.0472], ["Al", 0.8502, 0.9974, 0.2466], ["O", 0.3773, 0.2303, 0.0166], ["O", 0.6801, 0.9747, 0.6758], ["O", 0.5011, 0.8393, 0.3133], ["O", 0.3738, 0.7259, 0.783], ["O", 0.8041, 0.3977, 0.4755], ["O", 0.9911, 0.1794, 0.2065], ["Al", 0.5874, 0.5541, 0.3938], ["O", 0.8417, 0.8777, 0.4862], ["O", 0.6771, 0.2683, 0.1627], ["O", 0.2823, 0.9272, 0.2628], ["Al", 0.7739, 0.2956, 0.7328], ["Al", 0.1368, 0.1263, 0.8015], ["O", 0.3009, 0.4487, 0.4034], ["O", 0.844, 0.7946, 0.7132], ["Al", 0.9098, 0.8752, 0.0258], ["O", 0.7428, 0.8911, 0.2578], ["O", 0.2256, 0.6529, 0.5285], ["O", 0.561, 0.4535, 0.504], ["O", 0.6497, 0.4797, 0.2799], ["Zn", 0.8172, 0.5099, 0.2443], ["Al", 0.6128, 0.7653, 0.0105], ["Al", 0.1781, 0.4723, 0.3164], ["O", 0.2122, 0.8271, 0.9374], ["Al", 0.03, 0.6916, 0.1849], ["O", 0.2488, 0.0349, 0.8459], ["Al", 0.7566, 0.5476, 0.7786], ["Al", 0.2372, 0.9671, 0.3985], ["Al", 0.8418, 0.2425, 0.1927], ["O", 0.4407, 0.9468, 0.7629], ["O", 0.1372, 0.8759, 0.4622], ["O", 0.2195, 0.4267, 0.1779], ["Zn", 0.3685, 0.7878, 0.2175], ["Al", 0.5969, 0.9094, 0.222], ["O", 0.891, 0.5623, 0.7], ["O", 0.2721, 0.4749, 0.9585], ["Al", 0.6295, 0.1751, 0.2778], ["O", 0.3881, 0.2226, 0.2778], ["O", 0.339, 0.0132, 0.0612], ["Zn", 0.7267, 0.1455, 0.9695], ["Zn", 0.4109, 0.3032, 0.4185], ["O", 0.8896, 0.3658, 0.2653], ["Al", 0.806, 0.9178, 0.6245], ["Zn", 0.2662, 0.6016, 0.7366], ["O", 0.0328, 0.8349, 0.1218], ["O", 0.7588, 0.4687, 0.0683], ["Zn", 0.9971, 0.4338, 0.7329], ["Al", 0.389, 0.9165, 0.6209], ["O", 0.14, 0.0922, 0.0574], ["O", 0.6101, 0.5783, 0.7272], ["Al", 0.526, 0.7609, 0.4376], ["Zn", 0.4239, 0.3697, 0.9345], ["Zn", 0.3516, 0.3244, 0.1545], ["O", 0.1734, 0.1088, 0.4009], ["O", 0.975, 0.2138, 0.4527], ["O", 0.4803, 0.8191, 0.5621], ["O", 0.8289, 0.9487, 0.8892], ["O", 0.9738, 0.9854, 0.3388], ["O", 0.6604, 0.6848, 0.4252]]}, "structure_after_r2scan": {"lattice_angstrom": [[11.246, -0.05, 0.015], [-0.05, 11.802, -0.127], [0.015, -0.127, 11.702]], "sites_fractional": [["O", 0.9619, 0.7882, 0.9182], ["Zn", 0.1782, 0.9302, 0.0732], ["O", 0.7673, 0.1315, 0.2798], ["Al", 0.8687, 0.0627, 0.8047], ["O", 0.0145, 0.4107, 0.904], ["O", 0.3322, 0.0159, 0.5216], ["O", 0.5177, 0.6552, 0.9475], ["O", 0.3309, 0.2597, 0.5518], ["Al", 0.9726, 0.1708, 0.6012], ["Al", 0.6688, 0.3432, 0.5008], ["O", 0.1739, 0.4403, 0.7386], ["O", 0.7707, 0.7987, 0.0285], ["O", 0.891, 0.0115, 0.0973], ["O", 0.642, 0.6597, 0.124], ["Zn", 0.4961, 0.0103, 0.0302], ["O", 0.4577, 0.6253, 0.4051], ["Al", 0.2703, 0.1308, 0.9733], ["O", 0.7657, 0.172, 0.8148], ["Al", 0.1714, 0.779, 0.5712], ["Al", 0.8028, 0.7961, 0.8644], ["Al", 0.5324, 0.454, 0.668], ["Al", 0.2438, 0.1419, 0.5414], ["Zn", 0.3703, 0.0758, 0.2143], ["Al", 0.9876, 0.1283, 0.0504], ["Al", 0.6352, 0.4144, 0.1447], ["Al", 0.0371, 0.1299, 0.3405], ["O", 0.8936, 0.6308, 0.1568], ["Al", 0.9656, 0.6877, 0.6987], ["Zn", 0.8666, 0.3829, 0.9702], ["Al", 0.3475, 0.561, 0.4892], ["O", 0.5297, 0.8608, 0.0938], ["O", 0.1987, 0.2443, 0.872], ["O", 0.3397, 0.6489, 0.1444], ["O", 0.9644, 0.745, 0.3348], ["Al", 0.2967, 0.8786, 0.818], ["O", 0.6254, 0.8091, 0.8492], ["O", 0.058, 0.4537, 0.4113], ["O", 0.5929, 0.248, 0.4112], ["O", 0.5531, 0.0505, 0.2142], ["Al", 0.5194, 0.688, 0.8062], ["Zn", 0.3116, 0.3631, 0.677], ["O", 0.1019, 0.6724, 0.7788], ["O", 0.386, 0.5193, 0.6275], ["O", 0.9135, 0.2864, 0.6758], ["Al", 0.5963, 0.9532, 0.799], ["Al", 0.9347, 0.361, 0.4133], ["Al", 0.101, 0.725, 0.9248], ["Al", 0.7789, 0.6282, 0.0539], ["O", 0.6481, 0.3312, 0.6497], ["Zn", 0.486, 0.5893, 0.0923], ["O", 0.5997, 0.0494, 0.9188], ["O", 0.1326, 0.6117, 0.2718], ["O", 0.9081, 0.0419, 0.6554], ["O", 0.9976, 0.1104, 0.8766], ["O", 0.7811, 0.6391, 0.8987], ["O", 0.4522, 0.3794, 0.7758], ["O", 0.4944, 0.4257, 0.0858], ["O", 0.1251, 0.1452, 0.6456], ["Zn", 0.0561, 0.6249, 0.4308], ["Al", 0.1651, 0.3908, 0.8842], ["O", 0.859, 0.2261, 0.042], ["Al", 0.2308, 0.5521, 0.088], ["Al", 0.9864, 0.8675, 0.4217], ["Zn", 0.7905, 0.7681, 0.3571], ["O", 0.7651, 0.4079, 0.8344], ["O", 0.2449, 0.8675, 0.6693], ["O", 0.023, 0.7286, 0.5662], ["O", 0.1103, 0.638, 0.0476], ["Al", 0.8458, 0.0075, 0.2451], ["O", 0.3784, 0.233, 0.014], ["O", 0.6812, 0.9654, 0.6785], ["O", 0.5043, 0.8355, 0.3165], ["O", 0.3709, 0.7246, 0.7809], ["O", 0.808, 0.3979, 0.482], ["O", 0.9876, 0.1778, 0.2098], ["Al", 0.5975, 0.5538, 0.3981], ["O", 0.848, 0.8766, 0.4888], ["O", 0.6688, 0.2717, 0.1648], ["O", 0.2887, 0.9317, 0.2632], ["Al", 0.7662, 0.2943, 0.7377], ["Al", 0.1332, 0.1267, 0.8007], ["O", 0.3065, 0.4462, 0.3985], ["O", 0.8499, 0.7905, 0.7152], ["Al", 0.9101, 0.8757, 0.0334], ["O", 0.7461, 0.8937, 0.2579], ["O", 0.2315, 0.6556, 0.5142], ["O", 0.5671, 0.4587, 0.5078], ["O", 0.6541, 0.4824, 0.2802], ["Zn", 0.8293, 0.5079, 0.2385], ["Al", 0.6104, 0.7621, 0.0124], ["Al", 0.1811, 0.4745, 0.313], ["O", 0.214, 0.8292, 0.9362], ["Al", 0.0341, 0.6964, 0.1854], ["O", 0.2445, 0.0341, 0.8442], ["Al", 0.7562, 0.5456, 0.7847], ["Al", 0.2446, 0.9686, 0.3993], ["Al", 0.834, 0.2422, 0.1971], ["O", 0.4408, 0.9425, 0.7635], ["O", 0.1399, 0.8778, 0.4592], ["O", 0.2222, 0.426, 0.176], ["Zn", 0.3724, 0.7912, 0.2103], ["Al", 0.596, 0.9076, 0.2246], ["O", 0.8887, 0.5577, 0.7008], ["O", 0.2704, 0.4741, 0.9592], ["Al", 0.6047, 0.1827, 0.2742], ["O", 0.4218, 0.2248, 0.2663], ["O", 0.3358, 0.0182, 0.0592], ["Zn", 0.7201, 0.1472, 0.9724], ["Zn", 0.4149, 0.306, 0.4147], ["O", 0.8879, 0.3637, 0.2687], ["Al", 0.812, 0.9112, 0.6278], ["Zn", 0.263, 0.5983, 0.7403], ["O", 0.0352, 0.8389, 0.1278], ["O", 0.7605, 0.4701, 0.0703], ["Zn", 0.9923, 0.4307, 0.7353], ["Al", 0.3915, 0.9167, 0.6213], ["O", 0.1376, 0.0967, 0.0548], ["O", 0.6089, 0.5775, 0.732], ["Al", 0.5285, 0.7574, 0.4363], ["Zn", 0.4235, 0.3694, 0.932], ["Zn", 0.3574, 0.3259, 0.1512], ["O", 0.1804, 0.1085, 0.4001], ["O", 0.9784, 0.2165, 0.4549], ["O", 0.4771, 0.8186, 0.5568], ["O", 0.8237, 0.9487, 0.8836], ["O", 0.972, 0.9932, 0.3375], ["O", 0.669, 0.6855, 0.4272]]}, "run_times": ["r²SCAN and HSE06 on the channel's crystal in our DFT code (4 atoms): 11 s on 16 vCPUs (Intel Xeon).", "melt and quench of the insulator on the channel with PET-MAD, 10 runs (311 atoms): 808 to 1,613 s each on 16 vCPUs (AMD EPYC, Intel Xeon).", "r²SCAN relaxation of the stack in our DFT code, 10 runs (401 atoms): 300 to 1,092 s each on 16 vCPUs (AMD EPYC, Intel Xeon).", "melt, quench and vibrations of the glass with PET-MAD, on its energy's gradient, 6 runs (127 atoms): 3,914 to 4,303 s each on 4 vCPUs (AMD EPYC).", "r²SCAN relaxation of the glass in our DFT code, 6 runs (127 atoms): 109 to 263 s each on 16 vCPUs (AMD EPYC, Intel Xeon).", "levels of the glass in our DFT code, once with HSE06 and twice with dielectric-dependent PBE0, 6 runs (127 atoms): 219 to 488 s each on 16 vCPUs (AMD EPYC, Intel Xeon)."]}